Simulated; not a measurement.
{"material": "amorphous SiO₂/largely crystalline HfO₂ with an oxide layer of 50% In and 50% Nd", "family": "dipole layers between amorphous silica and largely crystalline hafnia", "design": {"dopant": "Nd", "codopant": "In", "share": 50}, "added_cations_1e14_per_cm2": {"In": 3.63, "Nd": 3.63}, "method": "Learned potentials made this structure. NEP89 quenched the two films, and PET-MAD relaxed them, and then, with every mass set to 25 u, melted the middle of the stack at 5000 K, held it at 3200 K for 4.5 ps, cooled it to 1400 K in 9 ps and then to 100 K, and relaxed it. r²SCAN in our DFT code at 500 eV (PAW, Γ point, dipole correction) then relaxed it for up to 12 steps, towards 0.12 eV/Å. Atoms tagged 0 stayed where the potentials put them, and those tagged 2 moved as one body. The undoped stacks' and crystalline oxides' values were calculated beforehand in our DFT code, with the same PAW files. A threshold shift is the vacuum step of a blank, which is the same stack with a layer of HfO₂, less this stack's. The learned potential is poor for open 4f shells, so it melted La in place of Nd, and only the DFT relaxation tells the two apart. There Nd is trivalent, with its 4f electrons held in the core, so their levels are left out of the gap.", "check_against_measurements": "This method missed its check: for six elements, differences between mean shifts were 0.32 V off, where 0.25 was allowed and predicting no change gives 0.44. That supports a large change's direction, and not its size. The other quantities are unchecked. No measured shift was compared for In. No measured shift was compared for Nd.", "limits": "There is no silicon channel, gate metal or fixed charge, and the layer was put at the interface by hand. The potentials have no explicit long-range electrostatics. PET-MAD's energies favour large dipoles more than r²SCAN's do, so it probably exaggerates differences between layers. The slab's free faces can set its gap. The melt's height is fixed by an assumed volume for each oxide, which the added thickness mostly repeats.", "note": "This is one small glass. Its step scatters from glass to glass by 0.6 to 1.2 V, depending on the layer, so only the mean of many is a prediction. A state's shares are as our DFT code divides it among the atoms, and another division would give other shares.", "caution": "Some of these results are doubtful; see the notes after them.", "zero_of_the_shifts": "The blank only adds HfO₂ to HfO₂, which should shift nothing, yet its vacuum step lies 0.26 ± 0.05 V from that of the stack with no layer, for an unknown cause. So the zero of these shifts is unsure by about that much, and those from the blank were mostly more negative than the measured ones.", "threshold_shift_of_all_cells_V": {"mean": -0.443, "standard_error": 0.072, "cells": 127, "mean_from_the_stack_with_no_layer": -0.181}, "r2SCAN": {"vacuum_step_hafnia_less_silica_eV": -1.577, "slab_gap_eV": 3.486, "highest_filled_state_shares": {"Si": 0.0, "O": 0.95, "Hf": 0.05, "Nd": 0.0, "In": 0.0}, "lowest_empty_state_shares": {"Si": 0.02, "O": 0.54, "Hf": 0.11, "Nd": 0.03, "In": 0.29}, "threshold_shift_V": -0.116, "largest_force_left_eV_per_angstrom": 0.107, "dopants": {"In": {"effective_coordination_number": 4.49, "oxygen_bond_angstrom": 2.109, "share_of_its_oxygens_on_Si": 0.41, "share_of_its_oxygens_on_Hf": 0.53}, "Nd": {"effective_coordination_number": 5.02, "oxygen_bond_angstrom": 2.363, "share_of_its_oxygens_on_Si": 0.56, "share_of_its_oxygens_on_Hf": 0.44}}, "Si_O_Si_bridges": 40, "oxygens_on_one_Si": 16, "O_O_bonds": 0}, "structure_from_the_learned_potentials": {"cell_angstrom": [10.5, 10.5, 29.0], "elements": "Si O O O O O Si O O O O O Si Si O Si O O O Si O O O Si O Si Si Si O O Si Si O Si Si Si O O O Si Si O Si O O Si O O O O O Si O Si O O O O Si O Si O Si O O O O O O O O O O O O O O O Hf Hf O O O O O Hf Hf Hf Hf O O O O O O O Hf O Hf Hf O Hf O Hf Hf O O O O O Hf O O O O O O Hf O O O Hf O O Hf Hf O Hf O O Hf O Hf Hf O Hf O O O O O O Hf Hf O Nd Nd O In O O In In In O Nd Nd O O O O O O O", "tags": "11011111001111111000010010000111011000100000100000101010101000101110011111122212122121211121221121222221222111211212211212111112221221221112221111111111111111111111", "positions_angstrom": [[0.274, 1.184, 11.338], [1.104, 4.374, 12.378], [5.498, 1.942, 7.637], [5.354, 8.509, 11.794], [9.493, 10.345, 14.561], [3.783, 7.528, 9.936], [2.522, 6.748, 9.279], [0.585, 7.656, 12.827], [8.62, 5.064, 6.537], [3.021, 6.167, 7.843], [4.161, 1.568, 12.519], [7.746, 4.463, 11.532], [5.32, 7.698, 10.4], [9.178, 1.381, 14.058], [2.495, 4.999, 14.931], [1.715, 4.426, 16.231], [6.139, 6.316, 10.619], [2.45, 4.68, 5.634], [6.457, 4.384, 7.866], [3.416, 8.642, 6.098], [3.221, 0.674, 7.277], [8.234, 5.774, 9.092], [1.993, 8.897, 6.894], [6.089, 3.212, 6.814], [2.63, 4.816, 17.533], [8.752, 9.887, 7.159], [2.376, 6.126, 6.328], [6.188, 8.374, 7.649], [5.011, 3.895, 5.811], [3.886, 1.556, 9.767], [2.429, 4.855, 11.661], [4.499, 0.745, 13.892], [9.232, 0.253, 5.859], [7.705, 5.788, 10.627], [3.614, 5.93, 14.169], [0.744, 7.982, 7.42], [3.233, 3.182, 7.629], [9.786, 8.64, 7.331], [1.173, 7.636, 8.966], [7.53, 5.58, 7.653], [8.826, 3.444, 6.438], [0.48, 1.343, 7.477], [0.002, 1.269, 5.917], [3.533, 9.895, 5.068], [2.058, 5.597, 10.277], [3.462, 3.5, 6.03], [7.404, 2.807, 5.967], [4.726, 8.61, 7.031], [8.807, 0.345, 8.478], [3.287, 2.171, 5.123], [7.897, 9.232, 12.523], [3.953, 1.818, 8.178], [0.155, 10.126, 11.039], [2.821, 0.724, 5.67], [3.475, 3.652, 11.265], [9.991, 2.781, 5.51], [4.827, 1.822, 15.06], [9.069, 2.975, 7.98], [6.373, 9.071, 12.912], [6.768, 6.92, 7.231], [9.789, 1.638, 8.537], [0.836, 6.633, 6.49], [3.316, 2.051, 11.216], [7.237, 9.408, 6.985], [10.205, 1.986, 10.047], [7.699, 1.888, 13.781], [9.533, 3.208, 17.822], [3.229, 7.18, 5.417], [1.272, 0.677, 5.156], [8.76, 6.765, 11.379], [10.115, 1.646, 12.747], [6.111, 8.548, 9.254], [1.038, 4.662, 19.788], [6.476, 8.192, 19.357], [8.99, 1.872, 20.357], [10.089, 5.391, 23.883], [2.032, 5.397, 23.922], [7.6, 3.649, 22.114], [4.543, 0.36, 19.787], [0.884, 0.141, 23.503], [6.448, 10.11, 16.479], [10.126, 3.641, 21.926], [2.033, 8.89, 23.923], [8.129, 5.587, 17.189], [4.833, 5.403, 23.864], [2.38, 9.012, 17.955], [3.464, 8.896, 22.388], [9.83, 3.58, 19.743], [2.812, 3.708, 19.332], [3.868, 9.032, 20.223], [4.835, 1.902, 23.866], [0.882, 1.947, 19.071], [10.126, 7.143, 21.926], [4.875, 7.148, 21.906], [1.183, 9.415, 19.488], [5.899, 5.776, 18.809], [8.717, 5.399, 22.41], [8.604, 5.196, 20.22], [8.716, 1.899, 22.41], [0.884, 7.144, 23.505], [7.602, 7.151, 22.115], [6.125, 0.151, 23.498], [4.834, 8.9, 23.862], [4.529, 7.149, 19.548], [0.885, 3.642, 23.505], [2.346, 0.143, 22.105], [4.874, 3.646, 21.91], [8.784, 9.3, 20.155], [1.369, 10.407, 16.705], [3.664, 5.27, 20.226], [6.126, 3.65, 23.498], [9.309, 0.318, 18.019], [6.35, 8.183, 14.329], [7.274, 5.4, 23.927], [3.446, 1.931, 20.278], [2.348, 3.646, 22.108], [10.089, 8.899, 23.882], [7.615, 9.722, 18.526], [5.848, 0.002, 13.416], [2.035, 1.892, 23.922], [9.859, 6.957, 18.794], [6.126, 7.15, 23.495], [3.891, 0.096, 17.873], [1.647, 2.831, 16.287], [8.483, 3.822, 16.215], [0.339, 1.553, 17.059], [3.538, 10.108, 14.527], [3.465, 1.895, 22.391], [7.276, 1.902, 23.932], [7.598, 0.152, 22.116], [5.392, 1.462, 16.99], [7.274, 8.902, 23.928], [3.464, 5.398, 22.39], [10.268, 0.237, 19.848], [2.345, 7.146, 22.103], [8.716, 8.901, 22.409], [9.501, 7.55, 14.978], [6.284, 0.766, 18.893], [5.046, 5.244, 14.535], [4.873, 0.149, 21.909], [10.094, 1.892, 23.879], [10.124, 0.139, 21.923], [7.773, 6.575, 18.937], [9.991, 6.886, 16.784], [3.346, 5.846, 12.577], [6.43, 3.634, 13.211], [5.068, 4.865, 16.893], [3.439, 7.44, 14.7], [8.048, 9.043, 15.292], [6.703, 3.024, 16.622], [1.241, 7.833, 16.672], [4.818, 8.726, 15.698], [0.88, 6.819, 20.13], [9.637, 8.575, 11.684], [8.14, 4.636, 14.436], [9.91, 5.585, 13.194], [1.282, 8.955, 14.548], [0.181, 5.062, 16.099], [2.526, 7.231, 19.061], [9.659, 2.233, 15.404], [1.848, 1.514, 11.444], [8.248, 8.202, 17.292], [4.356, 2.91, 17.983], [4.261, 7.874, 17.504]]}, "structure_after_r2SCAN": {"cell_angstrom": [10.5, 10.5, 29.0], "elements": "Si O O O O O Si O O O O O Si Si O Si O O O Si O O O Si O Si Si Si O O Si Si O Si Si Si O O O Si Si O Si O O Si O O O O O Si O Si O O O O Si O Si O Si O O O O O O O O O O O O O O O Hf Hf O O O O O Hf Hf Hf Hf O O O O O O O Hf O Hf Hf O Hf O Hf Hf O O O O O Hf O O O O O O Hf O O O Hf O O Hf Hf O Hf O O Hf O Hf Hf O Hf O O O O O O Hf Hf O Nd Nd O In O O In In In O Nd Nd O O O O O O O", "tags": "11011111001111111000010010000111011000100000100000101010101000101110011111122212122121211121221121222221222111211212211212111112221221221112221111111111111111111111", "positions_angstrom": [[0.305, 1.044, 11.238], [1.098, 4.392, 12.467], [5.498, 1.942, 7.637], [5.371, 8.407, 11.776], [9.629, 10.169, 14.462], [3.746, 7.499, 9.948], [2.491, 6.721, 9.282], [0.602, 7.636, 12.715], [8.62, 5.064, 6.537], [3.021, 6.167, 7.843], [4.208, 1.565, 12.48], [7.658, 4.341, 11.422], [5.296, 7.636, 10.366], [9.263, 1.201, 13.977], [2.9, 4.812, 14.96], [1.857, 4.262, 16.075], [6.092, 6.236, 10.52], [2.45, 4.68, 5.634], [6.457, 4.384, 7.866], [3.416, 8.642, 6.098], [3.221, 0.674, 7.277], [8.253, 5.771, 9.085], [1.993, 8.897, 6.894], [6.089, 3.212, 6.814], [2.668, 4.612, 17.457], [8.752, 9.887, 7.159], [2.376, 6.126, 6.328], [6.188, 8.374, 7.649], [5.011, 3.895, 5.811], [3.932, 1.481, 9.748], [2.377, 4.789, 11.628], [4.493, 0.668, 13.822], [9.232, 0.253, 5.859], [7.651, 5.711, 10.595], [3.828, 5.815, 14.032], [0.744, 7.982, 7.42], [3.233, 3.182, 7.629], [9.786, 8.64, 7.331], [1.155, 7.623, 8.966], [7.53, 5.58, 7.653], [8.826, 3.444, 6.438], [0.48, 1.343, 7.477], [0.002, 1.269, 5.917], [3.533, 9.895, 5.068], [1.99, 5.574, 10.27], [3.462, 3.5, 6.03], [7.404, 2.807, 5.967], [4.726, 8.61, 7.031], [8.807, 0.345, 8.478], [3.287, 2.171, 5.123], [7.924, 9.258, 12.378], [3.953, 1.818, 8.178], [0.04, 10.05, 10.777], [2.821, 0.724, 5.67], [3.276, 3.526, 11.135], [9.991, 2.781, 5.51], [4.865, 1.713, 15.002], [9.069, 2.975, 7.98], [6.432, 9.004, 12.827], [6.768, 6.92, 7.231], [9.789, 1.638, 8.537], [0.836, 6.633, 6.49], [3.297, 1.933, 11.178], [7.237, 9.408, 6.985], [10.293, 1.994, 10.024], [7.77, 1.672, 13.727], [9.697, 3.139, 17.68], [3.229, 7.18, 5.417], [1.272, 0.677, 5.156], [8.655, 6.685, 11.434], [10.191, 1.479, 12.673], [6.092, 8.524, 9.253], [1.152, 4.566, 19.714], [6.609, 8.033, 19.243], [9.123, 1.772, 20.232], [10.215, 5.282, 23.76], [2.158, 5.288, 23.799], [7.726, 3.54, 21.991], [4.649, 0.231, 19.675], [1.01, 0.032, 23.38], [6.539, 9.99, 16.375], [10.252, 3.532, 21.803], [2.159, 8.782, 23.799], [8.333, 5.453, 17.01], [4.96, 5.294, 23.741], [2.483, 8.902, 17.833], [3.59, 8.787, 22.265], [9.947, 3.49, 19.616], [2.924, 3.581, 19.267], [3.98, 8.906, 20.09], [4.961, 1.793, 23.743], [1.011, 1.824, 18.945], [10.252, 7.034, 21.803], [5.001, 7.039, 21.783], [1.254, 9.234, 19.378], [5.963, 5.685, 18.471], [8.843, 5.29, 22.287], [8.675, 5.064, 20.068], [8.842, 1.79, 22.287], [1.01, 7.035, 23.382], [7.728, 7.042, 21.992], [6.251, 0.042, 23.375], [4.96, 8.791, 23.739], [4.639, 7.018, 19.367], [1.012, 3.534, 23.382], [2.472, 0.034, 21.981], [5.0, 3.537, 21.786], [8.892, 9.205, 20.044], [1.46, 10.276, 16.598], [3.817, 5.159, 20.099], [6.252, 3.541, 23.374], [9.406, 0.21, 17.906], [6.482, 8.078, 14.218], [7.4, 5.292, 23.804], [3.55, 1.797, 20.173], [2.474, 3.537, 21.984], [10.215, 8.79, 23.759], [7.729, 9.588, 18.417], [5.824, -0.116, 13.382], [2.162, 1.783, 23.799], [9.964, 6.805, 18.653], [6.252, 7.042, 23.372], [3.976, 0.006, 17.768], [1.745, 2.673, 16.058], [8.549, 3.654, 16.101], [0.462, 1.438, 16.94], [3.501, 10.031, 14.413], [3.592, 1.786, 22.267], [7.403, 1.793, 23.809], [7.724, 0.043, 21.993], [5.482, 1.342, 16.904], [7.4, 8.793, 23.805], [3.59, 5.289, 22.267], [10.378, 0.127, 19.726], [2.472, 7.037, 21.98], [8.842, 8.792, 22.286], [9.58, 7.391, 14.879], [6.386, 0.626, 18.787], [5.293, 5.173, 14.36], [4.999, 0.04, 21.786], [10.22, 1.784, 23.756], [10.25, 0.03, 21.8], [7.863, 6.413, 18.739], [10.14, 6.718, 16.656], [3.446, 5.687, 12.477], [6.556, 3.461, 13.158], [5.014, 4.662, 16.691], [3.564, 7.325, 14.538], [8.152, 8.914, 15.208], [6.74, 2.955, 16.499], [1.368, 7.714, 16.525], [4.907, 8.635, 15.541], [0.989, 6.745, 19.991], [9.64, 8.492, 11.566], [8.259, 4.438, 14.314], [9.884, 5.614, 13.154], [1.373, 8.82, 14.474], [0.389, 4.975, 15.842], [2.643, 7.096, 18.912], [9.721, 2.053, 15.327], [1.903, 1.214, 11.417], [8.367, 8.072, 17.188], [4.438, 2.774, 17.897], [4.338, 7.816, 17.355]]}, "notes_on_the_results": {"known_limit": "Where our DFT code holds a lanthanide's 4f shell in the core, it uses pslibrary's PAW files with an added f projector. That projector was set by agreement with VASP, so a repeat in VASP isn't wholly independent. "}, "run_times": ["melt and quench of 2 cells with the learned potential PET-MAD, 64 runs (164 atoms): 2,757 to 4,960 s each on 4 vCPUs (AMD EPYC, Intel Xeon).", "r²SCAN relaxation in our DFT code, 127 runs (164 atoms): 118 to 1,465 s each on 16 vCPUs (AMD EPYC, Intel Xeon).", "HSE06 single point in our DFT code, 4 runs (164 atoms): 840 to 1,235 s each on 16 vCPUs (Intel Xeon)."]}